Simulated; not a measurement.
{"formula": "C6H12F6N2OSi", "space_group": "P2_1", "property": "spin–orbit splittings at the band edges", "method": {"name": "r²SCAN with spin–orbit coupling", "program": "dft", "known_error": "In our tests on 11 semiconductors with no atom heavier than tellurium, r²SCAN's split-off energies were typically 5% under the measured ones (in Carrier and Wei, arXiv:cond-mat/0403409), while its gaps are usually too narrow, and its spin splittings have had only one test against measurement (Sakano et al., arXiv:1205.3005)."}, "notes": ["The bands, and so the gap, were made self-consistent with spin–orbit coupling, with no atom moved.", "Coordinates of k are in the reciprocal axes of the conventional cell.", "The remaining notes are on the crystal's structure and ground state.", "In a crystal of molecules, the gap in r²SCAN+rVV10 was typically 35 to 45% narrower than by G₀W₀ in our tests."], "values": {"r²SCAN_gap_without_the_coupling_eV": 5.01, "r²SCAN_gap_with_the_coupling_eV": 5.01, "valence_top_at": "Γ", "conduction_bottom_at": "near k = (0.17, 0.46, −0.17)", "valence_spin_splitting_meV": 0, "valence_spin_splitting_coefficient_α_eV_Å": "under 0.05", "conduction_spin_splitting_meV": 0}, "structure": {"cell": {"a": 8.856, "b": 5.75, "c": 10.318, "beta": 112.02}, "sites": [["N", "2a", 0.201, 0, 0.0959], ["N", "2a", 0.2528, 0.7848, 0.6201], ["H", "2a", 0.149, 0.9306, -0.0032], ["H", "2a", 0.1725, 0.7066, 0.5303], ["H", "2a", 0.1492, 0.916, 0.1576], ["H", "2a", 0.1679, 0.1736, 0.0914], ["H", "2a", 0.1571, 0.4008, 0.7103], ["H", "2a", 0.1819, 0.8668, 0.6655], ["H", "2a", 0.3224, 0.9081, 0.5904], ["H", "2a", 0.334, 0.1058, 0.8691], ["H", "2a", 0.3638, 0.6502, 0.0407], ["H", "2a", 0.3619, 0.1719, 0.4646], ["H", "2a", 0.4201, 0.2944, 0.2636], ["H", "2a", 0.4625, 0.6441, 0.421], ["Si", "2a", 0.0813, 0.5096, 0.2569], ["C", "2a", 0.288, 0.4199, 0.7494], ["C", "2a", 0.3584, 0.6116, 0.7137], ["C", "2a", 0.3772, 0.9734, 0.1485], ["C", "2a", 0.3883, 0.2548, 0.8391], ["C", "2a", 0.4432, 0.7794, 0.1096], ["C", "2a", 0.4743, 0.1433, 0.2356], ["O", "2a", 0.4357, 0.0634, 0.5302], ["F", "2a", 0.0195, 0.2478, 0.8263], ["F", "2a", 0.0232, 0.5598, 0.3942], ["F", "2a", 0.0923, 0.8494, 0.8203], ["F", "2a", 0.1353, 0.4586, 0.1171], ["F", "2a", 0.1815, 0.2683, 0.3345], ["F", "2a", 0.249, 0.6748, 0.3335]], "relaxed_in": "r²SCAN+rVV10", "starting_structure": "a measured one from the Crystallography Open Database"}, "ground_state": {"method": "r²SCAN+rVV10", "program": "dft", "energy_above_hull_meV_per_atom": 108, "magnetic_order": "none"}, "notes_on_the_results": {"notes": ["Without the coupling, the valence edge at Γ has three levels within 157 meV. With it, the second pair of levels there lies 125 meV lower than the first, and the third 157 meV lower. The closest fit to one threefold level has a split-off energy of under 1 meV. That doesn't count as a value, since unrelated levels can fit so small an energy by chance.", "Without the coupling, the conduction edge isn't a threefold level that lies clear of the other bands, so it gets no split-off energy.", "Spins at the valence edge: the band's two branches lie within 1 meV of each other. Near Γ they have no splitting that is linear in k, or one with a coefficient under 0.05 eV Å.", "Spins at the conduction edge: the band's two branches lie within 1 meV of each other. The edge lies 0.141 Å⁻¹ from the zone-boundary point k = (0, 0.5, 0), where time reversal makes them meet, and 4.7 meV lower than the band there. That is more than the splitting, so the edge has been moved by something else, and no linear coefficient describes it.", "The remaining notes are on the crystal's structure and ground state.", "Its volume ends 6% smaller than in the measured structure from which it began. The calculation leaves out thermal and zero-point expansion."]}, "run_times": {"this_property": ["r²SCAN single point, 2 runs (56 atoms): 9 s (24 k-points) and 27 s (96 k-points) on 16 vCPUs.", "r²SCAN single point with band energies, 3 runs (56 atoms, 24 k-points): from 21 s (bands at 20 k-points) to 28 s (bands at 49 k-points) on 16 vCPUs (Intel Xeon), summing to 76 s.", "r²SCAN+SOC single point with band energies (56 atoms, 24 k-points, with a search for the band edges over many further k-points): 1.9 min on 16 vCPUs (AMD EPYC).", "Together these used 59 vCPU-minutes."]}}